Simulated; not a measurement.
{"formula": "MgMn2SnO6", "space_group": "R3", "property": "infrared spectrum", "method": {"name": "r²SCAN+U (U = 1.7 eV on Mn), from the harmonic vibrations at Γ and the Born charges, with those charges from Berry phases, and with the electronic permittivity in HSE06", "program": "dft", "known_error": "In our tests of r²SCAN on 200 measured infrared and Raman lines of 41 crystals, half of the frequencies were within 1.6% and nine in ten within 7%, soft ones worst, but no intensity was compared with a measurement; none of those tests was on a magnet."}, "notes": ["In our tests HSE06's electronic permittivity was 5% below the measured one in MnO, and 7 to 25% below PBEsol+U's in four oxides.", "By symmetry, the optical modes are 9A + 9E, seen in both Raman and infrared spectra.", "Only a few kinds of bond are examined in naming a mode's motion, so it may also stretch others.", "The lines are at their harmonic, transverse frequencies. Stability away from Γ wasn't calculated. Intensities are areas, averaged over directions and for a mole of the formula as it's written. A relative one has the largest as 100. Brackets give the direction of the field that is absorbed. Only the main shares of the kinetic energy are given.", "The values leave out spin–orbit coupling.", "The remaining notes are on the crystal's structure and ground state.", "In our tests on oxides, the gap in r²SCAN with a U missed measured ones by 0.5 eV on average, and was about as often too wide as too narrow.", "r²SCAN+U can choose the wrong magnetic order, or give one to a crystal that really has none."], "structure": {"cell": {"a": 5.167, "c": 14.057}, "sites": [["Mg", "3a", 0, 0, 0], ["Mn", "3a", 0, 0, 0.2036], ["Mn", "3a", 0, 0, 0.7166], ["Sn", "3a", 0, 0, 0.5102], ["O", "9b", 0.0053, 0.2922, 0.1134], ["O", "9b", 0.0338, 0.6954, 0.2724]], "relaxed_in": "r²SCAN+U (U = 1.7 eV on Mn)", "starting_structure": "a calculated one from the Alexandria database"}, "values": {"infrared_active_lines": 18, "strongest_line_cm-1": 484, "its_intensity_km_per_mol": 3470, "total_intensity_km_per_mol": 7679, "highest_polar_longitudinal_frequency_cm-1": 651, "lines": [{"frequency_cm-1": 157, "symmetry": "A (∥ c)", "relative_intensity": 4, "raman_active": true, "kinetic_energy": "Mn 50%, O 26%, Sn 17%"}, {"frequency_cm-1": 207, "symmetry": "E (⊥ c)", "relative_intensity": 3, "raman_active": true, "kinetic_energy": "Mn 68%, Sn 26%"}, {"frequency_cm-1": 228, "symmetry": "A (∥ c)", "relative_intensity": 2, "raman_active": true, "kinetic_energy": "Mn 57%, Sn 40%"}, {"frequency_cm-1": 256, "symmetry": "E (⊥ c)", "relative_intensity": 8, "raman_active": true, "kinetic_energy": "O 75%"}, {"frequency_cm-1": 289, "symmetry": "A (∥ c)", "relative_intensity": 16, "raman_active": true, "kinetic_energy": "Mg 69%, O 31%"}, {"frequency_cm-1": 298, "symmetry": "E (⊥ c)", "relative_intensity": 5, "raman_active": true, "kinetic_energy": "Mg 47%, O 24%, Mn 22%"}, {"frequency_cm-1": 330, "symmetry": "E (⊥ c)", "relative_intensity": 22, "raman_active": true, "kinetic_energy": "O 54%, Mg 24%"}, {"frequency_cm-1": 365, "symmetry": "E (⊥ c)", "relative_intensity": 5, "raman_active": true, "kinetic_energy": "O 52%, Mn 37%"}, {"frequency_cm-1": 371, "symmetry": "A (∥ c)", "relative_intensity": 3, "raman_active": true, "kinetic_energy": "O 82%"}, {"frequency_cm-1": 398, "symmetry": "A (∥ c)", "relative_intensity": 0, "raman_active": true, "kinetic_energy": "O 70%, Mn 22%"}, {"frequency_cm-1": 432, "symmetry": "E (⊥ c)", "relative_intensity": 15, "raman_active": true, "kinetic_energy": "O 93%", "motion": "stretches Mn–O"}, {"frequency_cm-1": 484, "symmetry": "E (⊥ c)", "relative_intensity": 100, "raman_active": true, "kinetic_energy": "O 78%, Mn 19%", "motion": "stretches Mn–O"}, {"frequency_cm-1": 487, "symmetry": "A (∥ c)", "relative_intensity": 5, "raman_active": true, "kinetic_energy": "O 96%", "motion": "stretches Mn–O"}, {"frequency_cm-1": 504, "symmetry": "E (⊥ c)", "relative_intensity": 1, "raman_active": true, "kinetic_energy": "O 96%"}, {"frequency_cm-1": 513, "symmetry": "A (∥ c)", "relative_intensity": 30, "raman_active": true, "kinetic_energy": "O 69%, Mn 27%", "motion": "stretches Mn–O"}, {"frequency_cm-1": 547, "symmetry": "A (∥ c)", "relative_intensity": 0, "raman_active": true, "kinetic_energy": "O 96%", "motion": "stretches Sn–O"}, {"frequency_cm-1": 617, "symmetry": "E (⊥ c)", "relative_intensity": 1, "raman_active": true, "kinetic_energy": "O 96%", "motion": "stretches Sn–O and Mn–O"}, {"frequency_cm-1": 627, "symmetry": "A (∥ c)", "relative_intensity": 0, "raman_active": true, "kinetic_energy": "O 100%", "motion": "stretches Sn–O"}]}, "ground_state": {"method": "r²SCAN+U", "program": "dft", "energy_above_hull_meV_per_atom": 53, "magnetic_order": "ferromagnetic"}, "notes_on_the_results": {"notes": ["The Born charges, as means over directions and each element's atoms, are 2.29 for Mg, 3.12 for Mn, 3.86 for Sn and −2.07 for O. A line's dipole needn't follow from the mean Born charges, since their principal values run from 2.40 to 4.59 for Sn and from −3.22 to −1.17 for O."]}, "run_times": {"this_property": ["r²SCAN+U finite-difference Γ-point phonons with their ground state (10 atoms, 6×6×6 k-mesh, spin-polarised): 2.4 min on 16 vCPUs (AMD EPYC).", "r²SCAN+U single point with Berry-phase polarisation (10 atoms, 7×7×7 k-mesh, spin-polarised): 29 s on 4 vCPUs (AMD EPYC).", "r²SCAN+U single point with Berry-phase polarisation, 20 runs (10 atoms, 7×7×7 k-mesh, spin-polarised): 22 to 38 s each on 16 vCPUs, summing to 8.8 min.", "HSE06 single point (10 atoms, 98 k-points, spin-polarised): 31 s on 16 vCPUs (AMD EPYC).", "HSE06 DFPT permittivity and Born charges with their ground state (10 atoms, 98 k-points, further k-points of its own for the field's response, spin-polarised): 3.0 min on 32 vCPUs (AMD EPYC).", "Together these used 4.7 vCPU-hours."]}}